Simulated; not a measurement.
{"formula": "CoGa", "space_group": "Pm-3m", "property": "dilute substitutional solute", "of": {"solute": "Cu"}, "method": {"name": "r²SCAN supercell, relaxed in a fixed cell and corrected for its strain", "program": "dft", "known_error": "In pure non-magnetic metals, plain r²SCAN missed 22 measured heats of solution by 0.13 eV on average and up to 0.5, 32 changes of volume by 0.6 Å³ and up to 3.8, with transition metals' the worst, and 18 bindings with a vacancy by 0.07 eV and up to 0.2, and all three heats at saturation were 0.3 to 0.7 eV too high; no compound was checked; no magnet was checked in this functional."}, "notes": ["One atom of Cu took the place of one of Co or Ga in an antiferromagnetic supercell of 64 atoms that repeats every 9.9 Å, and the atoms were relaxed in the fixed cell. Each of two unlike sites was calculated.", "The remaining notes are on the crystal's structure and ground state.", "r²SCAN can give a metal moments that are too large, or that the real one lacks, and can choose the wrong order."], "caution": "The crystal's structure or ground state is in some doubt; see the notes after the results.", "structure": {"cell": {"a": 2.856}, "sites": [["Co", "1a", 0, 0, 0], ["Ga", "1b", 0.5, 0.5, 0.5]], "relaxed_in": "r²SCAN", "starting_structure": "a measured one from the Crystallography Open Database"}, "values": {"replaces": "Co", "heat_of_solution_from_its_element_eV": 0.31, "chemical_potential_of_the_replaced_atom_for_that_heat_from_its_element_eV": -0.14, "heat_of_solution_at_saturation_eV": 0.39, "change_of_volume_Å3_per_solute_atom": 4.1}, "ground_state": {"method": "r²SCAN", "program": "dft", "energy_above_hull_meV_per_atom": 0, "magnetic_order": "antiferromagnetic"}, "notes_on_the_results": {"notes": ["Its heat of solution on Co is 0.31 eV, counted from fcc Cu (space group Fm-3m). That is for the growth of the host that favours the solute most, with a chemical potential, counted from the element at 0 K, of −0.14 eV for Co, in equilibrium with solid CoGa₂ (structure by analogy). The heat would be 0.55 eV on Ga, in the growth that favours each. So those differences needn't be site preferences. The Cu prefers the site of Co to that of Ga by 0.38 eV where the host is grown poorest in Co, and the site of Co to that of Ga by 0.10 eV where it is poorest in Ga. At saturation the heat on Co is 0.39 eV, with chemical potentials, counted from the elements at 0 K, of −0.05 eV for Cu and −0.11 eV for Co, in equilibrium with solid Cu₉Ga₄ from the Materials Project and solid CoCuGa₃ from our own calculations. That heat depends on how stable solid CoCuGa₃ really is, for which only a predicted structure was used. The higher the heat at saturation, the less dissolves.", "With the Cu on Co, relaxing moves the nearest atoms: 8 Ga by 0.05 Å outwards; 6 Co by 0.02 Å inwards on average. The Cu stays on the site, and as nearest neighbours has 8 Ga at 2.52 Å and 6 Co at 2.76 to 2.87 Å. By the cell's stress and the host's bulk modulus, each atom of Cu would swell the crystal by 4.1 Å³, or 35% of a mean atom's volume. The Cu has next to no moment.", "On Ga the Cu would change the volume by −1.7 Å³, and has 8 Co at 2.50 Å and 6 Ga at 2.74 to 2.83 Å.", "No site between the atoms was calculated. Each cell was relaxed again after the Cu had been pushed 0.3 Å off its place, so that no symmetry could hold it. That gained no more than 0.02 eV. A lower form may still have been missed. Zero-point motion and the entropy of vibrations are left out.", "The remaining notes are on the crystal's structure and ground state.", "In its magnetic order, a distortion strains the crystal by up to 1.9%, which is averaged out in the structure that is given."]}, "run_times": {"this_property": ["Choice of a supercell: 3 s on 16 vCPUs (Intel Xeon).", "r²SCAN single point (4 atoms, 3,072 k-points, spin-polarised): 13 s on 4 vCPUs (AMD EPYC).", "r²SCAN single point, 2 runs (4 atoms, 3,072 k-points, spin-polarised): 9 to 15 s each on 4 vCPUs (AMD EPYC).", "r²SCAN single point, 6 runs (64 atoms, spin-polarised): from 30 s (3×3×3 k-mesh) to 3.7 min (192 k-points) on 16 vCPUs (AMD EPYC), summing to 9.8 min.", "r²SCAN relaxation in a fixed cell, 6 runs (64 atoms, 3×3×3 k-mesh, spin-polarised): from 58 s (3 steps) to 3.8 min (5 steps) on 16 vCPUs (AMD EPYC), summing to 12 min.", "Together these used 5.9 vCPU-hours.", "Its runs, timed or not, include those on the perfect crystal, but not any shared ones behind its elements' energies and its competing phases."]}}